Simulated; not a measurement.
{"material": "amorphous Ti₀.₆Zn₀.₄O₁.₆ on SiGe", "family": "amorphous insulators on silicon, germanium and other cubic channels", "design": {"channel": "SiGe", "host": "Ti", "guest": "Zn", "share": 0.4, "nitrogen": 0}, "what": "one cell of amorphous Ti₀.₆Zn₀.₄O₁.₆", "formula": "Ti27Zn18O72", "method": "Quenched from the melt with the learned potential PET-MAD, which also gave the vibrations, and relaxed with its cell in r²SCAN (our DFT code). The gap with vibrations is from one snapshot, so its difference from the gap at rest is noisy. A gap is at Γ. It passes over one filled level for every 20 anions, and up to as many empty ones that are spread over fewer than ten atoms. The optical permittivity is from r²SCAN in VASP.", "check_against_measurements": {"summary": "This method failed its check, against internal photoemission from one group on 12 channels and photoemission from seven groups on silicon. Between channels, a change in the insulator's conduction edge over the channel's valence edge was 0.68 eV off (root mean square), where 0.5 was allowed and predicting no change gives 0.70. A change of insulator was 0.69 eV off for electrons, against 0.64, and 0.87 for holes, against 0.92. Without silica, both were about twice as far off as predicting no change. Against internal photoemission, the conduction edges of insulators other than silica lay 0.5 eV too low on silicon, on average, and 0.5 eV too high on germanium. Barriers for holes were 0.7 eV too high on average, and Al₂O₃'s and HfO₂'s on silicon 0.9 to 2.3 eV too high. Nine of the alloy channels weren't compared, SiGe among them. The channel's gap, which the barrier for electrons subtracts, is unchecked, as are the density, the permittivity and the bonds.", "properties": {}}, "caveats": ["By our own rule, a cell is partly crystallised if its cations' strongest Bragg peak is over half a perfect crystal's. Glassy ones have 0.15 to 0.4 of it, and some lie between.", "The hybrid's gaps of these glasses can miss those of real films by about 2 eV either way. Silica's is 9.9 eV against a measured 8.9 (Afanas'ev and Stesmans, 2000)."], "quench_ps": 14.7, "partly_crystallised": false, "density_g_cm3": 4.031, "optical_permittivity_zz": 4.324, "gap_ev": {"r2scan": 3.485, "hse06": 4.679, "dielectric_dependent_pbe0": 5.261, "dielectric_dependent_pbe0_with_vibrations": 4.991}, "cations": {"Ti": {"anions_around": 5.296, "median_bond_angstrom": 1.92}, "Zn": {"anions_around": 4.111, "median_bond_angstrom": 1.975}}, "largest_force_left_ev_angstrom": 0.048, "structure_from_learned_potential": {"lattice_angstrom": [[11.423, 0.0, 0.0], [0.0, 11.423, 0.0], [0.0, 0.0, 11.423]], "sites_fractional": [["O", 0.213, 0.6484, 0.9677], ["O", 0.8887, 0.2107, 0.8076], ["O", 0.0061, 0.389, 0.7241], ["O", 0.1567, 0.1255, 0.7444], ["O", 0.8718, 0.6626, 0.8945], ["O", 0.0799, 0.6047, 0.7924], ["O", 0.1227, 0.771, 0.4476], ["Zn", 0.2081, 0.1322, 0.2203], ["O", 0.5544, 0.9468, 0.8017], ["O", 0.9654, 0.8119, 0.0423], ["O", 0.3765, 0.5291, 0.8399], ["O", 0.7478, 0.9281, 0.1933], ["O", 0.0281, 0.5739, 0.0596], ["O", 0.1469, 0.4164, 0.9488], ["Ti", 0.8615, 0.316, 0.2132], ["O", 0.3104, 0.2335, 0.8975], ["Zn", 0.6651, 0.7072, 0.5433], ["Ti", 0.5762, 0.2808, 0.6218], ["O", 0.5509, 0.1227, 0.3252], ["Zn", 0.106, 0.8583, 0.3028], ["O", 0.5329, 0.3178, 0.4699], ["Zn", 0.0604, 0.0665, 0.6198], ["Zn", 0.3976, 0.613, 0.6921], ["Ti", 0.2218, 0.095, 0.8815], ["Zn", 0.7679, 0.4436, 0.4489], ["O", 0.7005, 0.8336, 0.9393], ["Ti", 0.7632, 0.8465, 0.3462], ["O", 0.9028, 0.1164, 0.5709], ["O", 0.5108, 0.4184, 0.6852], ["Ti", 0.6834, 0.9794, 0.9018], ["Ti", 0.0841, 0.4, 0.1013], ["Ti", 0.0174, 0.6886, 0.9488], ["O", 0.7153, 0.7377, 0.7099], ["O", 0.0974, 0.0067, 0.2246], ["Zn", 0.703, 0.149, 0.4064], ["Zn", 0.4776, 0.741, 0.266], ["Ti", 0.2771, 0.8102, 0.9328], ["O", 0.5012, 0.7443, 0.6644], ["O", 0.8255, 0.5147, 0.6934], ["O", 0.0946, 0.2206, 0.539], ["Zn", 0.0776, 0.9335, 0.0655], ["O", 0.1133, 0.8173, 0.8627], ["Ti", 0.3689, 0.4931, 0.2293], ["O", 0.9838, 0.6892, 0.6166], ["O", 0.6431, 0.5418, 0.5], ["Ti", 0.4095, 0.3527, 0.795], ["O", 0.9346, 0.9112, 0.3722], ["O", 0.5928, 0.0446, 0.0385], ["O", 0.7057, 0.9772, 0.4186], ["Zn", 0.5036, 0.0354, 0.6675], ["Ti", 0.5646, 0.7782, 0.7973], ["Ti", 0.9767, 0.8125, 0.5061], ["Ti", 0.9556, 0.2726, 0.4779], ["O", 0.4316, 0.7545, 0.9122], ["O", 0.7948, 0.6941, 0.2221], ["O", 0.3437, 0.1042, 0.0894], ["O", 0.2384, 0.8339, 0.0828], ["Zn", 0.1441, 0.2895, 0.6819], ["O", 0.7689, 0.4272, 0.9008], ["O", 0.7753, 0.0112, 0.7728], ["Ti", 0.8493, 0.3669, 0.7777], ["Ti", 0.5061, 0.6199, 0.0043], ["O", 0.6432, 0.1236, 0.6021], ["O", 0.6041, 0.7915, 0.3853], ["O", 0.5025, 0.3305, 0.9397], ["O", 0.4405, 0.9109, 0.2675], ["Ti", 0.4934, 0.4923, 0.4551], ["Ti", 0.1997, 0.6551, 0.144], ["O", 0.9602, 0.2888, 0.0734], ["O", 0.2599, 0.3899, 0.7396], ["O", 0.2042, 0.4943, 0.1865], ["O", 0.8165, 0.0556, 0.0024], ["O", 0.9753, 0.4403, 0.2233], ["Zn", 0.9477, 0.1621, 0.9577], ["O", 0.2519, 0.7247, 0.6781], ["Ti", 0.4361, 0.2502, 0.3351], ["O", 0.4402, 0.3199, 0.1827], ["Zn", 0.9537, 0.0666, 0.3032], ["O", 0.3989, 0.5244, 0.0731], ["O", 0.4594, 0.209, 0.7089], ["Zn", 0.2321, 0.6505, 0.4988], ["O", 0.7863, 0.2752, 0.4694], ["O", 0.4567, 0.9712, 0.5223], ["O", 0.2038, 0.2789, 0.1228], ["Zn", 0.6753, 0.5684, 0.2227], ["O", 0.9833, 0.2389, 0.3261], ["Ti", 0.108, 0.76, 0.7123], ["O", 0.6069, 0.6213, 0.8657], ["O", 0.6278, 0.5052, 0.0699], ["Ti", 0.209, 0.5149, 0.8495], ["O", 0.0419, 0.9001, 0.6275], ["Ti", 0.791, 0.1357, 0.6806], ["O", 0.8094, 0.1471, 0.2544], ["O", 0.5176, 0.5533, 0.3024], ["O", 0.9383, 0.4375, 0.4932], ["O", 0.3647, 0.4076, 0.3695], ["O", 0.3023, 0.9587, 0.873], ["O", 0.0815, 0.7099, 0.2294], ["Ti", 0.758, 0.614, 0.7991], ["Ti", 0.6496, 0.3699, 0.0001], ["Zn", 0.7941, 0.7995, 0.0805], ["Ti", 0.352, 0.256, 0.0559], ["O", 0.8219, 0.7518, 0.4687], ["Ti", 0.0048, 0.5207, 0.6206], ["O", 0.144, 0.5229, 0.5631], ["O", 0.3124, 0.1667, 0.3447], ["Zn", 0.9398, 0.6076, 0.2126], ["O", 0.0932, 0.0752, 0.9758], ["O", 0.7214, 0.2643, 0.0952], ["O", 0.7251, 0.2989, 0.6971], ["Zn", 0.4623, 0.9935, 0.1296], ["Ti", 0.5339, 0.9603, 0.3933], ["O", 0.3894, 0.5889, 0.5211], ["O", 0.7588, 0.423, 0.2738], ["Ti", 0.7278, 0.0808, 0.1275], ["O", 0.5513, 0.7146, 0.1154], ["O", 0.3234, 0.6601, 0.2529]]}, "structure_after_r2scan": {"lattice_angstrom": [[11.337, 0.199, 0.215], [0.199, 11.104, 0.175], [0.215, 0.175, 11.86]], "sites_fractional": [["O", 0.2023, 0.6481, 0.967], ["O", 0.8835, 0.2067, 0.8212], ["O", 0.0026, 0.3783, 0.7182], ["O", 0.1627, 0.134, 0.7334], ["O", 0.8822, 0.6809, 0.8737], ["O", 0.0854, 0.5992, 0.7915], ["O", 0.1066, 0.7481, 0.435], ["Zn", 0.2234, 0.1101, 0.2263], ["O", 0.5598, 0.9436, 0.8066], ["O", 0.968, 0.8144, 0.0378], ["O", 0.3716, 0.5321, 0.8283], ["O", 0.7423, 0.9328, 0.2022], ["O", 0.0018, 0.5556, 0.045], ["O", 0.1571, 0.4038, 0.9526], ["Ti", 0.8797, 0.3159, 0.2218], ["O", 0.323, 0.2193, 0.9068], ["Zn", 0.6584, 0.7058, 0.5496], ["Ti", 0.5857, 0.2819, 0.6184], ["O", 0.5499, 0.132, 0.3283], ["Zn", 0.0966, 0.8425, 0.298], ["O", 0.5207, 0.3198, 0.4751], ["Zn", 0.0712, 0.0654, 0.622], ["Zn", 0.3924, 0.6118, 0.6807], ["Ti", 0.2196, 0.1003, 0.8678], ["Zn", 0.7688, 0.4456, 0.4421], ["O", 0.7028, 0.824, 0.9603], ["Ti", 0.7584, 0.8465, 0.3493], ["O", 0.9077, 0.1194, 0.5869], ["O", 0.522, 0.4191, 0.6912], ["Ti", 0.6829, 0.9707, 0.9119], ["Ti", 0.0919, 0.3942, 0.0976], ["Ti", 0.018, 0.6852, 0.9491], ["O", 0.713, 0.7436, 0.7099], ["O", 0.0993, 0.9981, 0.2202], ["Zn", 0.7054, 0.1555, 0.3936], ["Zn", 0.4686, 0.7427, 0.2851], ["Ti", 0.2724, 0.81, 0.9214], ["O", 0.4994, 0.7419, 0.6568], ["O", 0.8253, 0.5186, 0.6966], ["O", 0.0968, 0.2228, 0.5318], ["Zn", 0.0814, 0.9339, 0.0655], ["O", 0.1161, 0.8194, 0.8504], ["Ti", 0.371, 0.4884, 0.2229], ["O", 0.9828, 0.6841, 0.6186], ["O", 0.6381, 0.5419, 0.4945], ["Ti", 0.4176, 0.3513, 0.7973], ["O", 0.9298, 0.9045, 0.3675], ["O", 0.5924, 0.0391, 0.0409], ["O", 0.7007, 0.9811, 0.4198], ["Zn", 0.5047, 0.0352, 0.6748], ["Ti", 0.5602, 0.7761, 0.7848], ["Ti", 0.9692, 0.8057, 0.5049], ["Ti", 0.9491, 0.2635, 0.4854], ["O", 0.4293, 0.7574, 0.9045], ["O", 0.7992, 0.694, 0.2279], ["O", 0.363, 0.0899, 0.1082], ["O", 0.2459, 0.8378, 0.0702], ["Zn", 0.1598, 0.3043, 0.6536], ["O", 0.7646, 0.4379, 0.8988], ["O", 0.7849, 0.9999, 0.7891], ["Ti", 0.8461, 0.3641, 0.7805], ["Ti", 0.5202, 0.6613, 0.0182], ["O", 0.651, 0.1179, 0.6209], ["O", 0.6008, 0.7929, 0.39], ["O", 0.5001, 0.3417, 0.9442], ["O", 0.4281, 0.9195, 0.2913], ["Ti", 0.4937, 0.494, 0.4452], ["Ti", 0.2248, 0.6666, 0.1379], ["O", 0.9606, 0.2868, 0.0807], ["O", 0.264, 0.3801, 0.7449], ["O", 0.2177, 0.4932, 0.1659], ["O", 0.8159, 0.0528, 0.0079], ["O", 0.9946, 0.434, 0.2307], ["Zn", 0.9457, 0.1631, 0.9644], ["O", 0.2423, 0.7221, 0.6562], ["Ti", 0.4285, 0.2531, 0.3371], ["O", 0.4305, 0.3268, 0.1816], ["Zn", 0.9494, 0.0603, 0.2942], ["O", 0.4013, 0.5782, 0.0781], ["O", 0.4647, 0.2109, 0.7107], ["Zn", 0.2236, 0.635, 0.4953], ["O", 0.7711, 0.2728, 0.4786], ["O", 0.4574, 0.9859, 0.5322], ["O", 0.2048, 0.2626, 0.1254], ["Zn", 0.6824, 0.5687, 0.2249], ["O", 0.9755, 0.2282, 0.3372], ["Ti", 0.1016, 0.7591, 0.7086], ["O", 0.6084, 0.6299, 0.8702], ["O", 0.63, 0.5314, 0.0747], ["Ti", 0.2105, 0.5097, 0.8492], ["O", 0.0415, 0.8973, 0.6133], ["Ti", 0.7931, 0.1286, 0.6968], ["O", 0.8076, 0.1522, 0.2444], ["O", 0.521, 0.5567, 0.2951], ["O", 0.9319, 0.434, 0.4951], ["O", 0.3599, 0.4179, 0.3647], ["O", 0.3022, 0.96, 0.8586], ["O", 0.0861, 0.705, 0.2056], ["Ti", 0.7636, 0.6197, 0.804], ["Ti", 0.642, 0.3888, 0.0003], ["Zn", 0.802, 0.8106, 0.093], ["Ti", 0.3555, 0.2402, 0.0584], ["O", 0.8164, 0.748, 0.4743], ["Ti", 0.9972, 0.5114, 0.6173], ["O", 0.1436, 0.4989, 0.5646], ["O", 0.3061, 0.1694, 0.3487], ["Zn", 0.9474, 0.604, 0.203], ["O", 0.0961, 0.0757, 0.969], ["O", 0.7001, 0.2679, 0.0846], ["O", 0.7293, 0.2982, 0.7012], ["Zn", 0.4722, 0.9495, 0.1318], ["Ti", 0.5269, 0.9671, 0.4012], ["O", 0.3871, 0.5867, 0.5176], ["O", 0.7652, 0.4206, 0.2748], ["Ti", 0.7198, 0.0895, 0.1231], ["O", 0.526, 0.775, 0.1223], ["O", 0.3155, 0.6638, 0.2645]]}, "run_times": ["r²SCAN and HSE06 on the channel's crystal in our DFT code (8 atoms): 40 s on 16 vCPUs (AMD EPYC).", "melt, quench and vibrations of the glass with PET-MAD, 6 runs (117 atoms): 964 to 1,126 s each on 4 vCPUs (Intel Xeon).", "r²SCAN relaxation of the glass in our DFT code, 6 runs (117 atoms): 205 to 996 s each on 16 vCPUs (AMD EPYC, Intel Xeon).", "levels of the glass in our DFT code, once with HSE06 and twice with dielectric-dependent PBE0, 6 runs (117 atoms): 366 to 647 s each on 16 vCPUs (AMD EPYC, Intel Xeon).", "melt and quench of the insulator on the channel with PET-MAD, 10 runs (234 atoms): 597 to 1,031 s each on 16 vCPUs (AMD EPYC, Intel Xeon).", "r²SCAN relaxation of the stack in our DFT code, 10 runs (234 atoms): 188 to 335 s each on 16 vCPUs (AMD EPYC)."]}